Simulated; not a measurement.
{"formula": "Sr16Cu8O23", "space_group": "P-1", "property": "band gap and magnetic moments under pressure", "method": {"name": "r²SCAN, from cells of slightly less and more volume with the shape and atoms relaxed, at 0 K", "program": "dft", "known_error": "In our tests of r²SCAN on nine mostly stiff crystals without moments, the gap's dE/d ln V was on average 1.0 eV from the measured one and its dE/dP 7 meV per GPa, though a soft crystal's error per GPa can be many times that, and those tests say nothing of a magnet's slopes."}, "notes": ["The remaining notes are on the crystal's structure and ground state.", "r²SCAN binds monovalent Cu in oxides too weakly against divalent Cu and the metal, by about 0.1 eV for each Cu atom in our test against measurement. So it makes Cu₂O unstable against CuO and Cu, though the real one is stable.", "r²SCAN can choose the wrong magnetic order, or give one to a crystal that really has none."], "caution": "Some of these results are doubtful; see the notes after them.", "structure": {"cell": {"a": 6.832, "b": 10.105, "c": 11.248, "alpha": 106.57, "beta": 98.12, "gamma": 105.87}, "sites": [["Sr", "2i", 0.0305, 0.7411, 0.3748], ["Sr", "2i", 0.0927, 0.3861, 0.3775], ["Sr", "2i", 0.1553, 0.8632, 0.1251], ["Sr", "2i", 0.2065, 0.5093, 0.1283], ["Sr", "2i", 0.2818, 0.9914, 0.8742], ["Sr", "2i", 0.3418, 0.6412, 0.8713], ["Sr", "2i", 0.4054, 0.1138, 0.6255], ["Sr", "2i", 0.4657, 0.7612, 0.6229], ["Cu", "2i", 0.0668, 0.0653, 0.3763], ["Cu", "2i", 0.1869, 0.1862, 0.1255], ["Cu", "2i", 0.3218, 0.3208, 0.8793], ["Cu", "2i", 0.4394, 0.4379, 0.6271], ["O", "1a", 0, 0, 0], ["O", "2i", 0.0472, 0.7372, 0.8742], ["O", "2i", 0.1052, 0.4021, 0.8845], ["O", "2i", 0.1156, 0.1163, 0.7457], ["O", "2i", 0.168, 0.8562, 0.6223], ["O", "2i", 0.2059, 0.5153, 0.6255], ["O", "2i", 0.253, 0.2511, 0.5017], ["O", "2i", 0.3012, 0.9861, 0.3755], ["O", "2i", 0.3265, 0.6394, 0.3727], ["O", "2i", 0.3731, 0.3739, 0.2483], ["O", "2i", 0.4183, 0.1069, 0.1256], ["O", "2i", 0.4474, 0.7461, 0.1157]], "relaxed_in": "r²SCAN", "starting_structure": "a calculated one from the Materials Project"}, "values": {"gap_slope_with_pressure_meV_per_GPa": 5.6, "gap_slope_with_log_volume_eV": -0.56, "least_direct_gap_slope_with_log_volume_eV": null, "log_moment_slope_with_log_volume": 0.2, "hydrostatic_bulk_modulus_GPa": 101}, "ground_state": {"method": "r²SCAN", "program": "dft", "energy_above_hull_meV_per_atom": 17, "band_gap_eV": 0.96, "magnetic_order": "antiferromagnetic"}, "notes_on_the_results": {"notes": ["With 2% less and more volume (steps of 0.02 in ln V), and the shape and atoms relaxed, in the same magnetic order, the pressure changes by +2.11 and −1.92 GPa, which is a bulk modulus of 101 GPa. Each 1% of volume changes a by 0.26%, b by 0.32% and c by 0.44%, and the angles too.", "The r²SCAN gap changes by +11 meV when squeezed and by −11 meV when stretched, so dE/d ln V is −0.56 eV and dE/dP is 5.6 meV per GPa.", "The least direct gap is given no slope, since the cell folds the bands of a smaller one.", "The integral of the spin density's size, which is 0.11 μB per atom, changes by −0.42% when squeezed and by +0.40% when stretched, so d ln m/d ln V is 0.20.", "A slope of under 1 eV in the volume is within the method's error, so even its sign is unsure.", "The remaining notes are on the crystal's structure and ground state.", "Without a U, the gap in r²SCAN of a compound with moments on an open d shell can be several times too narrow."]}, "run_times": {"this_property": ["r²SCAN relaxation in a fixed cell, 9 runs (47 atoms, 72 k-points, spin-polarised): from 4.2 min (3 steps) to 6.5 min (4 steps) on 16 vCPUs (AMD EPYC), summing to 49 min.", "r²SCAN single point with band energies, 3 runs (47 atoms, 72 k-points, bands at 46 k-points, spin-polarised): 3.1 to 3.7 min each on 16 vCPUs (AMD EPYC), summing to 10 min.", "Together these used 16 vCPU-hours."]}}